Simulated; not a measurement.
{"title": "CHF₃ breaking its C–F bond, on bare MgO(100)", "sort": "an etchant's dissociation", "process": "chemical etching, by neutral molecules or atoms in a vacuum, with no ions, light or solvent", "equation": "the surface + CHF₃(g) → CHF₂ (on 1 Mg and 1 O) + F (on 1 Mg)", "notation": "A star marks an atom that is bound to the rest of the solid, a dot a dangling bond, and (g) one molecule or atom in the gas.", "surface": "bare MgO(100).", "molecules": ["CHF₃, trifluoromethane"], "series": [{"series": "A molecule breaks one of its bonds on a bare surface (the surface: bare MgO(100))", "what_changes": "the etchant", "here": "CHF₃"}, {"series": "A molecule breaks one of its bonds on a bare surface (the etchant: CHF₃)", "what_changes": "the surface and its site", "here": "bare MgO(100)"}], "method": {"slab": "The slab was cut from the bulk crystal, with 3 planes, of which the lowest is held. Its back is bare and relaxed. For this record DFT relaxed all but the 32 held atoms of the slab's 96 (Mg₄₈O₄₈), in a periodic cell of 11.87 by 11.87 Å at 90° (1.41 nm²) that is 22.5 Å high. The cell's sides and the held atoms' places were set beforehand, with our DFT code, another plane-wave PAW code.", "dft": "Plane-wave PAW DFT in VASP 6.6.1, with a cutoff of 500 eV, the Γ point alone, Gaussian smearing of 0.01 eV and a dipole correction. Each gas is one molecule in a box, at the same cutoff. The PAW datasets are VASP's C_GW_new, F_GW_new, H_GW, Mg and O_GW_new, whose projectors are applied in real space on slabs. Structures were converged on r²SCAN+rVV10's own forces, to 0.03 eV/Å unless a doubt says otherwise, by our optimiser, in which a learned potential only chooses the next point. Each energy is then a single point from a fresh start, with its total moment held at a whole number. Where a closed shell on a slab had orbitals that polarise easily, or a narrow gap, a start with opposed moments was tried too, and a triplet if that won, if the gap was narrow or, in r²SCAN+rVV10, if one atom had filled and empty levels close together. A molecule with a small gap was tried at other total moments. Other methods began from r²SCAN+rVV10's moments, and on a slab kept an open shell's total. The lowest state is given, and that search can miss a lower one. The values in HSE06-D3(BJ), rev-vdW-DF2 and RPBE are such single points on r²SCAN+rVV10's structures, and not those methods' own minima or saddles. RPBE has no dispersion term, so can put a state that dispersion binds, as it does a large adsorbed molecule, far too high. Short launches in RPBE start each run, seed its spins, and print the charges of r²SCAN+rVV10's orbitals, which they then hold still. Their energies and forces, of which VASP can warn, aren't used. HSE06's exact exchange is on VASP's coarser grid (PRECFOCK = Fast), which by an estimate puts about 1% of such cases off by 0.02 to 0.05 eV, or over 10% of a small value.", "search": "Paths were searched with the potential PET-MAD (PET-MAD-S 1.6, learned from r²SCAN without spin), with D3(BJ) added. From 1 choice of reacting atoms it relaxed 96 poses with the bonds half made, tried to climb from 4 of them to saddles, and drove the bonds from 10 other starts, and found 11 paths, repeats included. 3 of the lowest paths were then tried in DFT. The record gives one that runs downhill from the gas if there is one, and otherwise the lowest, preferring those without side reactions. Each saddle has a negative curvature in DFT, and was followed down on both sides. A lower path, or another reaction altogether, may exist. Any barrier between the gas and the path's start wasn't searched for in DFT. Beside those counts, a second search from 22 new starts, with another learned potential, offered DFT no further path. The lowest product was sought from poses of the whole gas, and then by 210 relaxations in another learned potential, with the fragments set down at random sites or as in like cases' products. DFT relaxed 3 of the forms that those searches gave. The times that are listed leave out those searches' runs on the potentials.", "zero_point_terms": "They are harmonic, from the vibrations of 15 atoms at and around the reacting bonds, with all the others held. DFT's are from central differences of 0.03 Å, which soften the turning of an X–H, so that a free H₂'s or HF's reads up to about 200i cm⁻¹. "}, "known_errors": ["This sort of step hasn't been checked against measurements. Where 17 saddles from the same search were set against experiments, mostly for small molecules on silicon and metals, r²SCAN+rVV10's energy from the gas was off by 0.38 eV on average (70% of their mean size), and too low in 16. These checks, and any counts of repeated searches, are from calculations in our DFT code, another code. The quickest 26 of 28 steps that were searched afresh in both codes had the same sort of outcome, though in one a search found only a part of the path. Their r²SCAN+rVV10 barriers and other energies differed by a mean 0.018 eV (under 2%), and by at most 0.05 eV but for two reaction energies (0.13 and 0.28 eV), whose searches probably found different products. The other 2 weren't compared.", "In a random 44 steps with a whole barrier, a harder search from another seed moved that by a mean 0.04 eV (3%), and lowered no highest saddle by over 0.05 eV, but in two it found only a barrier 0.3 or 0.5 eV (5 or 48%) higher. Of eight with a partial or stray path, it lowered one by 1.05 eV (75% of those barriers' mean). Of 11 with no barrier, it gave a saddle in one. ", "Energies are electronic ones, extrapolated to no smearing, with no zero-point, thermal or entropy terms and no spin–orbit coupling. They hold for this slab and coverage, and the slab's size wasn't varied for this case.", "The usual search tries only some starts, at nearby pairs of sites, so for a dissociation it can miss a much easier route, such as an attack from another side or by a farther atom."], "reacting_bonds": {"mechanism_searched": "One C–F bond parts. The halves were drawn towards open atoms of the surface, but are free to end anywhere, or to part further.", "site_and_mechanism": "with F drawn to Mg and C to O", "bonds_to_break": ["F99–C97"], "pairs_that_the_search_drew_together": ["Mg65–F99", "O81–C97"]}, "outcome": "One saddle was found on the path. The lowest product found with no other bond of the gas parted is CHF₂ (on 2 Mg and 1 O) + F (on 1 Mg).", "values": [{"quantity": "barrier", "definition": "The energy of the saddle less that of the path's start.", "eV": {"r²SCAN+rVV10": 2.49, "HSE06-D3(BJ)": 2.78, "rev-vdW-DF2": 2.32, "RPBE": 2.54}, "agreement": "The slab's 3 methods with dispersion span 0.46 eV, or 18% of r²SCAN+rVV10's value.", "zero_point_term_to_add_eV": {"r²SCAN+rVV10": -0.07}}, {"quantity": "saddle's energy from the gas", "definition": "The energy of the saddle less that of the reactants apart. It's negative where the saddle lies below the gas's level.", "eV": {"r²SCAN+rVV10": 2.1, "HSE06-D3(BJ)": 2.46, "rev-vdW-DF2": 2.07, "RPBE": 2.71}, "agreement": "The slab's 3 methods with dispersion agree on the sign, and span 0.39 eV, or 19% of r²SCAN+rVV10's value. RPBE, without dispersion, has the same sign as r²SCAN+rVV10.", "zero_point_term_to_add_eV": {"r²SCAN+rVV10": -0.04}}, {"quantity": "reverse barrier", "definition": "The energy of the saddle less that of the path's end.", "eV": {"r²SCAN+rVV10": 2.37, "HSE06-D3(BJ)": 2.64, "rev-vdW-DF2": 2.18, "RPBE": 2.31}, "agreement": "The slab's 3 methods with dispersion span 0.46 eV, or 19% of r²SCAN+rVV10's value.", "zero_point_term_to_add_eV": {"r²SCAN+rVV10": -0.06}}, {"quantity": "largest rise", "definition": "Each method's own largest rise from one state to a later one, between the reactants and the products, among the states that it calculated. In r²SCAN+rVV10 it's from the path's start to the saddle.", "eV": {"r²SCAN+rVV10": 2.49, "HSE06-D3(BJ)": 2.78, "rev-vdW-DF2": 2.32, "RPBE": 2.71}, "agreement": "The slab's 3 methods with dispersion span 0.46 eV, or 18% of r²SCAN+rVV10's value.", "zero_point_term_to_add_eV": {"r²SCAN+rVV10": -0.07}}, {"quantity": "adsorption energy", "definition": "The energy of the path's start less that of the reactants apart. It's negative where the gas binds, before it reacts. Only places near the reacting sites were searched.", "eV": {"r²SCAN+rVV10": -0.39, "HSE06-D3(BJ)": -0.33, "rev-vdW-DF2": -0.26, "RPBE": 0.17}, "agreement": "The slab's 3 methods with dispersion agree on the sign, and span 0.13 eV, or 33% of r²SCAN+rVV10's value. RPBE, without dispersion, has the opposite sign to r²SCAN+rVV10.", "zero_point_term_to_add_eV": {"r²SCAN+rVV10": 0.02}}, {"quantity": "reaction energy", "definition": "The energy of the path's end less that of the reactants apart. It's negative where the step releases energy. The product is the minimum in which this path ends, and may not be the lowest.", "eV": {"r²SCAN+rVV10": -0.27, "HSE06-D3(BJ)": -0.18, "rev-vdW-DF2": -0.11, "RPBE": 0.4}, "agreement": "The slab's 3 methods with dispersion agree on the sign, and span 0.16 eV, or 59% of r²SCAN+rVV10's value. RPBE, without dispersion, has the opposite sign to r²SCAN+rVV10.", "zero_point_term_to_add_eV": {"r²SCAN+rVV10": 0.02}}, {"quantity": "reaction energy to the lowest product found", "definition": "The energy of the same bond's splitting, to the lowest product of a separate search over sites and conformers, which a learned potential proposed and DFT relaxed. No path to that product was calculated. This case's series take this value. In it C97 is bonded to H98, O81, F100, F101 and Mg70; F99 is bonded to Mg65.", "eV": {"r²SCAN+rVV10": -0.98, "HSE06-D3(BJ)": -0.85, "rev-vdW-DF2": -0.78, "RPBE": -0.17}, "agreement": "The slab's 3 methods with dispersion agree on the sign, and span 0.20 eV, or 20% of r²SCAN+rVV10's value. RPBE, without dispersion, has the same sign as r²SCAN+rVV10."}], "rate_constants": {"about": "log₁₀ of rates in s⁻¹ over one saddle at one site, by harmonic transition-state theory. Each takes its method's energies, and r²SCAN+rVV10's quantum vibrations of the atoms that the zero-point terms cover, with those under 50 cm⁻¹ raised to that. The spread is that of the methods with dispersion. It isn't the whole error, since tunnelling, other paths, anharmonic motion and the other atoms' entropy are left out. None is given where a barrier is too low for the theory, or from a molecule that the method binds by under 3kT. They haven't been checked against measurements, and aren't rates of growth or etching.", "tables": [{"of": "From the gas over the saddle. It's for a free site and an ideal gas at 1 Torr, and holds while adsorbed molecules mostly desorb again. None is given where they would mostly fill the site.", "rates": [{"celsius": 25, "log10_per_second": {"r²SCAN+rVV10": -33.9, "HSE06-D3(BJ)": -39.9, "rev-vdW-DF2": -33.3, "RPBE": -44.2}, "spread_in_decades": 6.6}, {"celsius": 250, "log10_per_second": {"r²SCAN+rVV10": -18.5, "HSE06-D3(BJ)": -21.9, "rev-vdW-DF2": -18.1, "RPBE": -24.4}, "spread_in_decades": 3.8}, {"celsius": 600, "log10_per_second": {"r²SCAN+rVV10": -10.1, "HSE06-D3(BJ)": -12.2, "rev-vdW-DF2": -9.9, "RPBE": -13.6}, "spread_in_decades": 2.3}]}, {"of": "From the path's start over the saddle. The molecule can desorb instead, so this doesn't rank gases by how readily they react.", "rates": [{"celsius": 25, "log10_per_second": {"r²SCAN+rVV10": -28.7, "HSE06-D3(BJ)": -33.7, "rev-vdW-DF2": -25.9, "RPBE": null}, "spread_in_decades": 7.8}, {"celsius": 250, "log10_per_second": {"r²SCAN+rVV10": -11.0, "HSE06-D3(BJ)": -13.9, "rev-vdW-DF2": -9.4, "RPBE": null}, "spread_in_decades": 4.5}, {"celsius": 600, "log10_per_second": {"r²SCAN+rVV10": -1.5, "HSE06-D3(BJ)": -3.2, "rev-vdW-DF2": -0.6, "RPBE": null}, "spread_in_decades": 2.6}]}, {"of": "Backwards from the path's end over the saddle.", "rates": [{"celsius": 25, "log10_per_second": {"r²SCAN+rVV10": -26.5, "HSE06-D3(BJ)": -31.1, "rev-vdW-DF2": -23.2, "RPBE": -25.6}, "spread_in_decades": 7.9}, {"celsius": 250, "log10_per_second": {"r²SCAN+rVV10": -9.6, "HSE06-D3(BJ)": -12.2, "rev-vdW-DF2": -7.7, "RPBE": -9.0}, "spread_in_decades": 4.5}, {"celsius": 600, "log10_per_second": {"r²SCAN+rVV10": -0.5, "HSE06-D3(BJ)": -2.1, "rev-vdW-DF2": 0.6, "RPBE": -0.2}, "spread_in_decades": 2.7}]}]}, "states": {"about": "All of these are r²SCAN+rVV10's, unless a key names another method. An atom's number is its place in the cell, and a bonded neighbour is any atom within about 1.3 times the sum of the covalent radii, which at a saddle can be a mere contact. Energies count from the surface before the step, with any arriving gas far away. An imaginary wavenumber is from DFT's curvature along a direction that the optimiser's model gave, so its size is roughly a lower limit. Stiff vibrations are the harmonic ones above 1300 cm⁻¹, of the atoms around the reacting bonds alone. A slab's gap and edges are those of the whole thin slab at its k-points, surface states and underside included, so they aren't the material's own. Where a molecule has no bound empty level, its LUMO is a state of its box. The dipole is the whole cell's, and is positive where its positive end is on top. Bader's charges are from VASP's smooth valence density, in basins that critic2 found, and in tests lay up to 0.23 e from those of our DFT code (about 6% of Si's, and 10% of H's). ", "in_order": [{"state": "the surface before the step", "is": "a minimum", "bonded_neighbours_Å": {"Mg65": "O49 2.07, O93 2.10, O84 2.10, O96 2.10, O81 2.10", "O81": "Mg69 2.10, Mg66 2.10, Mg70 2.10, Mg65 2.10, Mg33 2.12"}, "bader_charges_e": {"Mg65": 1.67, "O81": -1.67}, "gap_eV": {"r²SCAN+rVV10": 4.07, "HSE06-D3(BJ)": 4.87}, "band_edges_from_the_vacuum_eV": {"r²SCAN+rVV10": {"highest_filled": -5.46, "lowest_empty": -1.39}, "HSE06-D3(BJ)": {"highest_filled": -6.11, "lowest_empty": -1.24}}, "dipole_e_Å": -0.01}, {"state": "the arriving gas", "is": "a molecule of CHF₃", "lengths_Å": {"F99–C97": 1.34}, "stiff_vibrations_per_cm": [1368, 1372, 3106], "bonded_neighbours_Å": {"C97": "H98 1.09, F99 1.34, F101 1.34, F100 1.34", "F99": "C97 1.34"}, "bader_charges_e": {"C97": 1.88, "F99": -0.67}, "homo_lumo_gap_eV": {"r²SCAN+rVV10": 9.81, "HSE06-D3(BJ)": 10.62}}, {"state": "the path's start", "is": "a minimum", "energy_eV": -0.39, "lengths_Å": {"F99–C97": 1.35, "Mg65–F99": 2.51, "O81–C97": 2.96}, "stiff_vibrations_per_cm": [1310, 1380, 3147], "bonded_neighbours_Å": {"Mg65": "O96 2.09, O49 2.09, O84 2.10, O93 2.10, O81 2.12, F99 2.51", "O81": "Mg70 2.10, Mg66 2.10, Mg65 2.12, Mg69 2.12, Mg33 2.13", "C97": "H98 1.09, F100 1.33, F99 1.35, F101 1.35", "F99": "C97 1.35, Mg65 2.51"}, "bader_charges_e": {"Mg65": 1.68, "O81": -1.66, "C97": 1.81, "F99": -0.69, "sum over the atoms from the gas": -0.05}, "gap_eV": {"r²SCAN+rVV10": 4.08, "HSE06-D3(BJ)": 4.88}, "dipole_e_Å": -0.01}, {"state": "the saddle", "is": "a saddle", "energy_eV": 2.1, "lengths_Å": {"F99–C97": 1.83, "Mg65–F99": 1.92, "O81–C97": 1.94}, "imaginary_wavenumber_per_cm": 440, "stiff_vibrations_per_cm": [1490, 3024], "bonded_neighbours_Å": {"Mg65": "F99 1.92, O96 2.06, O93 2.14, O84 2.14, O49 2.20, O81 2.21", "O81": "Mg70 2.15, Mg66 2.16, Mg69 2.19, Mg65 2.21, Mg33 2.39", "C97": "H98 1.09, F100 1.34, F101 1.35", "F99": "Mg65 1.92"}, "bader_charges_e": {"Mg65": 1.69, "O81": -1.38, "C97": 1.54, "F99": -0.68, "sum over the atoms from the gas": -0.39}, "gap_eV": {"r²SCAN+rVV10": 3.22, "HSE06-D3(BJ)": 4.41}, "dipole_e_Å": -0.39}, {"state": "the path's end", "is": "a minimum", "energy_eV": -0.27, "lengths_Å": {"F99–C97": 2.99, "Mg65–F99": 1.82, "O81–C97": 1.35}, "stiff_vibrations_per_cm": [1316, 1478, 2907], "bonded_neighbours_Å": {"Mg65": "F99 1.82, O96 2.01, O93 2.16, O84 2.16, O81 2.47, O49 2.50", "O81": "C97 1.35, Mg70 2.19, Mg66 2.23, Mg69 2.32, Mg65 2.47", "C97": "H98 1.11, F100 1.35, F101 1.39, O81 1.35, Mg70 2.59", "F99": "Mg65 1.82"}, "bader_charges_e": {"Mg65": 1.68, "O81": -1.42, "C97": 1.83, "F99": -0.88, "sum over the atoms from the gas": -0.39}, "gap_eV": {"r²SCAN+rVV10": 3.82, "HSE06-D3(BJ)": 4.86}, "dipole_e_Å": -0.79}]}, "structures": {"about": "Positions in Å of the reacting groups and the atoms that hold them, with the vacuum along +z. The minima and saddles are r²SCAN+rVV10's. The slab is periodic in its plane, so two bonded atoms may be printed a cell apart.", "the path's start": "Mg33 13.33 13.34 8.12; O49 11.85 11.86 8.12; Mg65 11.84 11.85 10.21; Mg66 11.84 14.83 10.17; Mg69 14.82 11.85 10.21; Mg70 14.82 14.83 10.17; O81 13.33 13.35 10.25; O84 13.33 10.37 10.21; O93 10.36 13.34 10.23; O96 10.36 10.37 10.23; C97 13.40 12.50 13.09; H98 13.40 13.51 12.70; F99 12.28 11.85 12.68; F100 13.43 12.45 14.42; F101 14.47 11.82 12.63", "the saddle": "Mg33 13.32 13.33 8.07; O49 11.86 11.87 8.14; Mg65 11.80 11.81 10.34; Mg66 11.79 14.85 10.20; Mg69 14.85 11.79 10.24; Mg70 14.86 14.88 10.15; O81 13.35 13.38 10.46; O84 13.35 10.35 10.19; O93 10.34 13.37 10.19; O96 10.34 10.36 10.21; C97 13.62 13.26 12.38; H98 14.22 14.15 12.19; F99 12.14 12.20 12.19; F100 13.09 13.57 13.57; F101 14.44 12.20 12.46", "the path's end": "Mg33 13.31 13.32 8.01; O49 11.87 11.89 8.13; Mg65 11.69 11.70 10.61; Mg66 11.75 14.89 10.24; Mg69 14.88 11.74 10.28; Mg70 14.92 14.94 10.14; O81 13.40 13.48 10.73; O84 13.35 10.37 10.21; O93 10.37 13.36 10.22; O96 10.30 10.32 10.15; C97 13.77 13.59 12.02; H98 14.57 14.32 12.24; F99 11.61 11.55 12.42; F100 12.73 13.92 12.82; F101 14.30 12.37 12.44"}, "run_times": ["search for the step's paths with the learned potential PET-MAD and D3(BJ) (101 atoms): 1,122 s on 16 vCPUs (AMD EPYC).", "starts for a second search with the learned potential PET-MAD and D3(BJ) (101 atoms): 230 s on 8 vCPUs (AMD EPYC).", "searches for saddles and their ends with a learned potential, and not DFT (101 atoms): 63 s on one shared H100.", "r²SCAN+rVV10 relaxation in VASP, with the learned potential PET-MAD choosing the steps, 6 runs (96 to 101 atoms): 273 to 666 s each on 32 vCPUs (AMD EPYC, Intel Xeon).", "r²SCAN+rVV10 single point in VASP, after a rough start in RPBE, 9 runs (96 to 101 atoms): 168 to 2,913 s each on 32 vCPUs (AMD EPYC, Intel Xeon).", "r²SCAN+rVV10 relaxation of a molecule in VASP, with the learned potential PET-MAD choosing the steps (5 atoms): 305 s on 8 vCPUs (AMD EPYC).", "r²SCAN+rVV10 single point of a molecule in VASP, after a rough start in RPBE (5 atoms): 122 s on 8 vCPUs (AMD EPYC).", "r²SCAN+rVV10 search for saddles and their ends in VASP, with the learned potential PET-MAD choosing the steps (101 atoms): 11,018 s on 32 vCPUs (AMD EPYC).", "rev-vdW-DF2 single point in VASP, after a rough start in RPBE, 5 runs (96 to 101 atoms): 150 to 217 s each on 16 vCPUs (AMD EPYC, Intel Xeon).", "RPBE single point in VASP, after a rough start in RPBE, 5 runs (96 to 101 atoms): 116 to 165 s each on 16 vCPUs (AMD EPYC, Intel Xeon).", "HSE06-D3(BJ) single point in VASP, after a rough start in RPBE, 5 runs (96 to 101 atoms): 268 to 409 s each on 32 vCPUs (AMD EPYC, Intel Xeon).", "rev-vdW-DF2 single point of a molecule in VASP, after a rough start in RPBE (5 atoms): 44 s on 8 vCPUs (Intel Xeon).", "RPBE single point of a molecule in VASP, after a rough start in RPBE (5 atoms): 19 s on 8 vCPUs (Intel Xeon).", "HSE06-D3(BJ) single point of a molecule in VASP, after a rough start in RPBE (5 atoms): 35 s on 8 vCPUs (Intel Xeon).", "r²SCAN+rVV10 force constants by finite differences in VASP, 4 runs (96 to 101 atoms): 3,523 to 9,799 s each on 32 vCPUs (AMD EPYC).", "r²SCAN+rVV10 force constants by finite differences in VASP (5 atoms): 660 s on 8 vCPUs (AMD EPYC)."]}